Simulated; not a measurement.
{"formula": "Ti5Nb5Si6", "space_group": "Amm2", "property": "plasma frequency and Fermi velocity", "method": {"name": "r²SCAN", "program": "The DFT code and BoltzTraP2 26.3.1", "known_error": "In our tests on 28 metals, its plasma frequencies missed the measured ones by 13% in the median and were mostly too high, most of all in the magnets Fe and FeSn, at 1.7 and 2.6 times the measured."}, "notes": ["BoltzTraP2 interpolated the bands from 992 irreducible k-points. The sums over the Fermi surface are at 300 K, without spin–orbit coupling. The plasma frequency is Drude's, unscreened. All electrons are taken to have one mean free path λ, which isn't calculated. Correlations that make electrons heavier are left out."], "structure": {"cell": {"a": 5.102, "b": 13.191, "c": 7.395}, "sites": [["Ti", "2a", 0, 0, 0], ["Ti", "8f", 0.2487, 0.1663, 0.2682], ["Nb", "2b", 0.5, 0, 0.5448], ["Nb", "4d", 0, 0.1284, 0.6376], ["Nb", "4e", 0.5, 0.1244, 0.8911], ["Si", "2a", 0, 0, 0.366], ["Si", "2b", 0.5, 0, 0.1688], ["Si", "4d", 0, 0.1963, 0.9644], ["Si", "4e", 0.5, 0.2006, 0.5682]], "relaxed_in": "r²SCAN", "starting_structure": "a calculated one from the Alexandria database"}, "values": {"plasma_frequency_eV": 2.24, "rms_fermi_velocity_1e5_m_per_s": 2.07, "resistivity_times_mean_free_path_1e-16_ohm_m2": 22.6, "lowest_plasma_frequency_eV": 1.54, "highest_plasma_frequency_eV": 3.01, "resistivity_times_mean_free_path_along_best_axis_1e-16_ohm_m2": 13.6, "resistivity_times_mean_free_path_along_worst_axis_1e-16_ohm_m2": 41.7}, "ground_state": {"method": "r²SCAN", "program": "dft", "energy_above_hull_meV_per_atom": 70, "magnetic_order": "none"}, "notes_on_the_results": {"notes": ["The plasma frequency is 3.01 eV along a, 1.89 along c and 1.54 along b, with a root mean square of 2.24. On their own k-mesh, these sums have 0.70 states per eV and atom at the Fermi level.", "The resistivity times λ is 13.6 × 10⁻¹⁶ Ω m² along a, 28.4 along c and 41.7 along b, with a harmonic mean of 22.6."]}, "run_times": {"this_property": ["r²SCAN single point with band energies, 7 runs (16 atoms, 192 k-points): from 15 s (bands at 65 k-points) to 74 s (bands at 992 k-points) on 16 vCPUs (AMD EPYC), summing to 5.0 min.", "BoltzTraP2, band interpolation and Boltzmann transport, 4 runs (16 atoms): from 3 s (10 bands, 65 irreducible k-points) to 6 s (10 bands, 992 irreducible k-points) on 4 vCPUs (Intel Xeon), summing to 15 s.", "Together these used 81 vCPU-minutes."]}}